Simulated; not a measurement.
{"formula": "Ag2InGaO4", "space_group": "P-3m1", "property": "doping limits", "method": {"name": "r²SCAN supercells of the charged native defects, at one k-point, corrected for their size, and set against HSE06's band edges", "program": "VASP 6.6.1, with our DFT code for the band edges and the permittivity, and pydefect 0.10.1 for the correction", "known_error": "Where two crystals' limits differed by 0.75 eV or more, the one with the lower value had reached the higher measured carrier density in 26 of 26 p-type pairs, mostly against three oxides, and 36 of 47 n-type ones, and in wide gaps the limits can be too hopeful by 0.7 eV or more."}, "notes": ["The limits are from vacancies of Ag, In, Ga and O; interstitial Ag, In, Ga and O; the antisites O on Ag, O on Ga, O on In, Ag on O, Ga on O, Ga on Ag, In on O, In on Ag, Ag on Ga, Ag on In, Ga on In and In on Ga. Net charges are in brackets, with any spin. With its electrons paired, each is taken at its usual charges, or, if it has none, at growing charges of both signs, up to one that is too great for it, and beyond 4 only as far as its ions' full charges lead. Unpaired electrons are tried where one of those states has a level for them. A listed state needn't be the defect's stable one anywhere in the gap, and at a high charge may include carriers that the host traps beside it. The supercell has 96 atoms, and its images lie 10.8 Å apart. There, at one mean-value k-point, away from Γ, VASP relaxed 126 defect structures with PBEsol, and then, with r²SCAN, each defect's best at each charge that it held. A relaxation stops, often at its first step in the second functional, once it is predicted to gain under 4 meV more in the first or 8 meV in the second, and that gain is counted. One that runs out of steps may have up to 50 meV left. The size correction (after Kumagai and Oba) uses a static permittivity of 7.8 to 11.2 by axis.", "A limit is the Fermi level at which the first of these native defects costs nothing, and says nothing of whether a dopant dissolves or is shallow.", "The remaining notes are on the crystal's structure and ground state.", "r²SCAN puts Cu's and Ag's filled d levels too high, so such a compound's gap is typically 0.8 to 1.5 eV too narrow, and can close."], "caution": "Some of these results are doubtful; see the notes after them.", "structure": {"cell": {"a": 3.129, "c": 12.581}, "sites": [["Ag", "2d", "1/3", "2/3", 0.2575], ["In", "1a", 0, 0, 0], ["Ga", "1b", 0, 0, 0.5], ["O", "2d", "1/3", "2/3", 0.0915], ["O", "2d", "1/3", "2/3", 0.4242]], "relaxed_in": "r²SCAN", "starting_structure": "a calculated one from the Open Quantum Materials Database"}, "values": {"host_band_gap_eV": 1.75, "p_type_limit_above_valence_band_eV": -0.45, "n_type_limit_below_conduction_band_eV": -0.4, "growth_for_these_limits": "the one that needs the least gas", "are_only_lower_bounds": true}, "ground_state": {"method": "r²SCAN", "program": "our DFT code", "energy_above_hull_meV_per_atom": 49, "magnetic_order": "none"}, "notes_on_the_results": {"notes": ["Aligned by the mean electrostatic potential, HSE06's valence-band top lies 0.67 eV below r²SCAN's, and its conduction-band bottom 0.24 eV above r²SCAN's, whose gap is 0.84 eV with the supercell's settings. The chemical potentials are bounded by the crystal's competing phases, calculated in our DFT code with r²SCAN at 0 K, and by O₂ at 1000 K and 1 bar, with free energies from CODATA and the NIST-JANAF tables. Any lower form of its own formula is ignored. These energies put the crystal 49 meV per atom above its competing phases of other formulas, so it is taken as level with them, which narrows the chemical potentials' range or fixes them.", "p-type limit: −0.45 eV, counted from the valence-band top into the gap, and so inside the band. Only with the Fermi level there would the O vacancy (2+) cost nothing. This is with chemical potentials, counted from the elements at 0 K, of 0.00 eV for Ag, −3.59 eV for In, −4.31 eV for Ga and −0.69 eV for O, in equilibrium with elemental Ag, solid AgGaO₂ from the Materials Project, solid AgInO₂ from the Materials Project and solid In₂O₃ from the Materials Project. By these energies the crystal can't form from O₂ at 1000 K and 1 bar (−1.10 eV for O), so the growth that needs the least of that gas is taken, whether or not it is the best. For p-type doping it is usually the worst.", "In that growth, with the Fermi level at the valence-band top, the formation energies, in the order in which the donors would pin it, are 0.89 eV for the O vacancy (2+), 1.07 eV for In on Ag (2+), 1.82 eV for Ag on O (3+), 2.62 eV for interstitial Ga (3+), 1.79 eV for Ga on Ag (2+), 2.75 eV for interstitial In (3+), 3.06 eV for In on O (3+), 1.09 eV for interstitial Ag (+), 2.19 eV for Ag on O (2+, spin 1/2), 3.42 eV for Ga on O (3+), 3.04 eV for interstitial In (2+, spin 1/2), 3.12 eV for interstitial Ga (2+, spin 1/2), 1.77 eV for the O vacancy (+, spin 1/2), 1.97 eV for In on Ag (+, spin 1/2), 4.60 eV for In on O (2+, spin 1/2), 4.64 eV for Ga on O (2+, spin 1/2), 2.74 eV for Ga on Ag (+, spin 1/2), 2.88 eV for Ag on O (+), 3.79 eV for interstitial In (+), 4.09 eV for interstitial Ga (+), 5.78 eV for In on O (+), 5.86 eV for Ga on O (+), 5.96 eV for O on In (+) and 6.51 eV for O on Ga (+). Around the O vacancy (2+), its 3 nearest Ga (at first 2.04 Å away) move about 0.25 Å outwards, and its nearest Ag (at first 2.10 Å away) moves by under 0.05 Å on average.", "n-type limit: −0.40 eV, counted from the conduction-band bottom into the gap, and so inside the band. Only with the Fermi level there would Ag on Ga (−, spin 1/2) cost nothing. This is in the same growth.", "In that growth, with the Fermi level at the conduction-band bottom, the formation energies, in the order in which the acceptors would pin it, are 0.40 eV for Ag on Ga (−, spin 1/2), 0.95 eV for Ag on Ga (2−), 0.64 eV for the Ag vacancy (−), 1.44 eV for Ag on In (2−), 2.22 eV for the In vacancy (3−), 2.27 eV for the Ga vacancy (3−), 0.85 eV for Ag on In (−, spin 1/2), 4.55 eV for O on Ga (3−), 3.10 eV for the In vacancy (2−, spin 1/2), 3.13 eV for the Ga vacancy (2−, spin 1/2), 4.98 eV for O on In (3−), 4.22 eV for O on Ga (2−, spin 1/2), 2.27 eV for interstitial O (−, spin 1/2), 4.70 eV for O on In (2−, spin 1/2), 2.69 eV for O on Ag (−), 4.49 eV for O on In (−) and 4.54 eV for O on Ga (−). Where a defect costs more at a greater charge, by these energies it never takes that charge with the Fermi level in the gap. Ag on Ga (−, spin 1/2) has 6 O at 2.19 to 2.33 Å, where Ga had 6 O at 2.04 Å.", "O on Ag (+), O on Ga (3+), O on Ga (2+), O on In (3+), O on In (2+), Ga on O (5+), Ga on O (4+), In on O (5+) and In on O (4+) are left out, since each doesn't hold that charge here, and takes electrons from the valence band or from distant atoms. Interstitial O (2−), O on Ag (3−), O on Ag (2−), O on Ga (5−), O on Ga (4−), O on In (5−), O on In (4−), Ag on O (−), Ga on O (−), Ga on In (2−), Ga on In (−), In on O (−), In on Ga (2−) and In on Ga (−) are left out, since each doesn't hold that charge here, and gives electrons to the conduction band or to distant atoms. Whether a defect holds a charge was tested only in PBEsol or r²SCAN, so a state that is left out might be held with the Fermi level between r²SCAN's band edge and HSE06's. Both limits lie beyond r²SCAN's own band edges, so such a state could pin the Fermi level sooner. A hole or an electron in a wide orbital that is made of a band's own states is taken to move with that band's edge from r²SCAN to HSE06. The formation energies above include that change, which is 1.34 eV for O on Ga (+), 1.34 eV for O on In (+), 0.24 eV for Ga on O (2+, spin 1/2), 0.67 eV for the Ga vacancy (2−, spin 1/2) and 0.67 eV for the In vacancy (2−, spin 1/2).", "A separate study of Ag on In found a state at a charge of +2 that isn't counted here. In the same growth it would put the p-type limit at −0.04 eV, so the one that is given may be too hopeful."]}, "run_times": {"this_property": ["Our DFT code, r²SCAN single point (8 atoms, 144 k-points): 5 s on 4 vCPUs (Intel Xeon 6975P-C).", "Our DFT code, HSE06 single point with band energies (8 atoms, 225 k-points, bands at 2 k-points): 49 s on 16 vCPUs (AMD EPYC).", "Our DFT code, r²SCAN single point with band energies (8 atoms, 225 k-points, bands at 4 k-points): 5 s on 4 vCPUs (Intel Xeon).", "Our DFT code, r²SCAN DFPT Γ-point phonons, permittivity and Born charges with their ground state (8 atoms, 225 k-points, further k-points of its own for the field's response): 2.6 min on 4 vCPUs (Intel Xeon Platinum 8488C).", "pydefect, finite-size charge corrections, 167 runs: 2 to 3 s each on 4 vCPUs, summing to 6.8 min.", "Its runs, timed or not, include those on the perfect crystal, and any on an element, but not those behind its hull of competing phases."]}}